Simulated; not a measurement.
{"series": "Core levels after a step on α-cristobalite SiO₂(101) with 4.9 single silanols per nm²: first AlMe₂(OiPr) monomer binds at O–H and loses Me as CH₄; and in this step HY replaces the grafted group's Me with Y, releasing CH₄", "what_changes": "the molecule HY", "about": "These values are gathered from the members' own records, and the series may have further members that aren't given here. A pair of members is compared in the methods that have both. The methods disagree on it if two put it in opposite orders, each by more than any stated margin, and it's otherwise too close to tell if one is within that margin. Signs are counted likewise. A percentage is null where the mean size is within the margin. Agreement between methods doesn't show that they're right.", "quantities": [{"quantity": "Al 2p3/2 binding energy from the clean face's vacuum level, in eV", "methods_and_checks": ["Plane-wave PAW DFT in VASP 6.6.1, as the difference of total energies with and without a core hole, corrected on a surface for the hole's periodic images. Each functional takes the same structure, which r²SCAN+rVV10 in our DFT code relaxed, mostly from a learned potential's proposal. Each element's binding energies are tied to one measured line, so the functionals' agreement on their size shows little, and it's their changes between members that test them. The runs have a frozen core, and on our test molecules r²SCAN's 2p shifts of Al, Si, P and S were on average 6 to 7% larger than all-electron PySCF's, by up to 0.6 eV, and some metals' were off by as large a share or more. A small shift whose initial- and final-state parts nearly cancel can be off by a larger one. A member with unlike atoms of an element gives the sort that its note names. Unless the quantity names an element, that atom can be of another element from one member to the next, as the one that binds comes first. Outside metals each face has its own zero, its vacuum level, so a change of binding energy between faces includes that of their potentials, and spectra wouldn't show it as it stands. Members can differ in their site and coverage, and their own records have the known errors."], "members": [{"member": "H₂O", "note": "2p3/2 of Al in C3H8AlO2, bonded to 2 O, and to 2 O of the surface; its sort is unchecked against measurements", "r²SCAN": 79.91, "HSE06": 79.9, "PBEsol": 79.73}, {"member": "NH₃", "note": "2p3/2 of Al in C3H9AlNO, bonded to O and N, and to 2 O of the surface; its sort is unchecked against measurements", "r²SCAN": 79.95, "HSE06": 79.93, "PBEsol": 79.78}], "agreement": {"margin": 0.1, "all methods": {"on_each_member's_sign": {"agree": 2, "disagree": 0}, "on_each_pair's_order": {"agree": 0, "disagree": 0, "too_close_to_tell": 1}}, "HSE06 against r²SCAN": {"on_each_member's_sign": {"agree": 2, "disagree": 0}, "on_each_pair's_order": {"agree": 0, "disagree": 0, "too_close_to_tell": 1}, "mean_difference": -0.015, "mean_absolute_difference_as_percent_of_the_mean_size": 0.0, "mean_absolute_difference_in_changes_between_members_as_percent_of_their_mean_size": null}, "PBEsol against r²SCAN": {"on_each_member's_sign": {"agree": 2, "disagree": 0}, "on_each_pair's_order": {"agree": 0, "disagree": 0, "too_close_to_tell": 1}, "mean_difference": -0.175, "mean_absolute_difference_as_percent_of_the_mean_size": 0.2, "mean_absolute_difference_in_changes_between_members_as_percent_of_their_mean_size": null}}}, {"quantity": "O 1s binding energy from the clean face's vacuum level, in eV", "methods_and_checks": ["Plane-wave PAW DFT in VASP 6.6.1, as the difference of total energies with and without a core hole, corrected on a surface for the hole's periodic images. Each functional takes the same structure, which r²SCAN+rVV10 in our DFT code relaxed, mostly from a learned potential's proposal. Each element's binding energies are tied to one measured line, so the functionals' agreement on their size shows little, and it's their changes between members that test them. The runs have a frozen core, and on our test molecules r²SCAN's 2p shifts of Al, Si, P and S were on average 6 to 7% larger than all-electron PySCF's, by up to 0.6 eV, and some metals' were off by as large a share or more. A small shift whose initial- and final-state parts nearly cancel can be off by a larger one. A member with unlike atoms of an element gives the sort that its note names. Unless the quantity names an element, that atom can be of another element from one member to the next, as the one that binds comes first. Outside metals each face has its own zero, its vacuum level, so a change of binding energy between faces includes that of their potentials, and spectra wouldn't show it as it stands. Members can differ in their site and coverage, and their own records have the known errors."], "members": [{"member": "H₂O", "note": "1s of O in C3H8AlO2, bonded to C and Al; its sort is unchecked against measurements", "r²SCAN": 536.84, "HSE06": 536.82, "PBEsol": 536.97}, {"member": "NH₃", "note": "1s of O in C3H9AlNO, bonded to C and Al; its sort is unchecked against measurements", "r²SCAN": 536.91, "HSE06": 536.88, "PBEsol": 537.03}], "agreement": {"margin": 0.1, "all methods": {"on_each_member's_sign": {"agree": 2, "disagree": 0}, "on_each_pair's_order": {"agree": 0, "disagree": 0, "too_close_to_tell": 1}}, "HSE06 against r²SCAN": {"on_each_member's_sign": {"agree": 2, "disagree": 0}, "on_each_pair's_order": {"agree": 0, "disagree": 0, "too_close_to_tell": 1}, "mean_difference": -0.025, "mean_absolute_difference_as_percent_of_the_mean_size": 0.0, "mean_absolute_difference_in_changes_between_members_as_percent_of_their_mean_size": null}, "PBEsol against r²SCAN": {"on_each_member's_sign": {"agree": 2, "disagree": 0}, "on_each_pair's_order": {"agree": 0, "disagree": 0, "too_close_to_tell": 1}, "mean_difference": 0.125, "mean_absolute_difference_as_percent_of_the_mean_size": 0.0, "mean_absolute_difference_in_changes_between_members_as_percent_of_their_mean_size": null}}}, {"quantity": "C 1s binding energy from the clean face's vacuum level, in eV", "methods_and_checks": ["Plane-wave PAW DFT in VASP 6.6.1, as the difference of total energies with and without a core hole, corrected on a surface for the hole's periodic images. Each functional takes the same structure, which r²SCAN+rVV10 in our DFT code relaxed, mostly from a learned potential's proposal. Each element's binding energies are tied to one measured line, so the functionals' agreement on their size shows little, and it's their changes between members that test them. The runs have a frozen core, and on our test molecules r²SCAN's 2p shifts of Al, Si, P and S were on average 6 to 7% larger than all-electron PySCF's, by up to 0.6 eV, and some metals' were off by as large a share or more. A small shift whose initial- and final-state parts nearly cancel can be off by a larger one. A member with unlike atoms of an element gives the sort that its note names. Unless the quantity names an element, that atom can be of another element from one member to the next, as the one that binds comes first. Outside metals each face has its own zero, its vacuum level, so a change of binding energy between faces includes that of their potentials, and spectra wouldn't show it as it stands. Members can differ in their site and coverage, and their own records have the known errors."], "members": [{"member": "H₂O", "note": "1s of C in C3H8AlO2, bonded to H, O and 2 C; its sort is unchecked against measurements", "r²SCAN": 291.72, "HSE06": 291.77, "PBEsol": 291.74}, {"member": "NH₃", "note": "1s of C in C3H9AlNO, bonded to H, O and 2 C; its sort is unchecked against measurements", "r²SCAN": 291.96, "HSE06": 292.01, "PBEsol": 291.98}], "agreement": {"margin": 0.1, "all methods": {"on_each_member's_sign": {"agree": 2, "disagree": 0}, "on_each_pair's_order": {"agree": 1, "disagree": 0}}, "HSE06 against r²SCAN": {"on_each_member's_sign": {"agree": 2, "disagree": 0}, "on_each_pair's_order": {"agree": 1, "disagree": 0}, "mean_difference": 0.05, "mean_absolute_difference_as_percent_of_the_mean_size": 0.0, "mean_absolute_difference_in_changes_between_members_as_percent_of_their_mean_size": 0.0}, "PBEsol against r²SCAN": {"on_each_member's_sign": {"agree": 2, "disagree": 0}, "on_each_pair's_order": {"agree": 1, "disagree": 0}, "mean_difference": 0.02, "mean_absolute_difference_as_percent_of_the_mean_size": 0.0, "mean_absolute_difference_in_changes_between_members_as_percent_of_their_mean_size": 0.0}}}, {"quantity": "shift from the substrate's own line, of a surface atom that the species has changed, in eV", "methods_and_checks": ["Plane-wave PAW DFT in VASP 6.6.1, as the difference of total energies with and without a core hole, corrected on a surface for the hole's periodic images. Each functional takes the same structure, which r²SCAN+rVV10 in our DFT code relaxed, mostly from a learned potential's proposal. Each element's binding energies are tied to one measured line, so the functionals' agreement on their size shows little, and it's their changes between members that test them. The runs have a frozen core, and on our test molecules r²SCAN's 2p shifts of Al, Si, P and S were on average 6 to 7% larger than all-electron PySCF's, by up to 0.6 eV, and some metals' were off by as large a share or more. A small shift whose initial- and final-state parts nearly cancel can be off by a larger one. A member with unlike atoms of an element gives the sort that its note names. Unless the quantity names an element, that atom can be of another element from one member to the next, as the one that binds comes first. Outside metals each face has its own zero, its vacuum level, so a change of binding energy between faces includes that of their potentials, and spectra wouldn't show it as it stands. Members can differ in their site and coverage, and their own records have the known errors."], "members": [{"member": "H₂O", "note": "1s of surface O bonded to Si, and to Al of the species; its sort is unchecked against measurements", "r²SCAN": -1.04, "HSE06": -1.05, "PBEsol": -0.99}, {"member": "NH₃", "note": "1s of surface O bonded to Si, and to Al of the species; its sort is unchecked against measurements", "r²SCAN": -1.08, "HSE06": -1.1, "PBEsol": -1.02}], "agreement": {"margin": 0.1, "all methods": {"on_each_member's_sign": {"agree": 2, "disagree": 0}, "on_each_pair's_order": {"agree": 0, "disagree": 0, "too_close_to_tell": 1}}, "HSE06 against r²SCAN": {"on_each_member's_sign": {"agree": 2, "disagree": 0}, "on_each_pair's_order": {"agree": 0, "disagree": 0, "too_close_to_tell": 1}, "mean_difference": -0.015, "mean_absolute_difference_as_percent_of_the_mean_size": 1.4, "mean_absolute_difference_in_changes_between_members_as_percent_of_their_mean_size": null}, "PBEsol against r²SCAN": {"on_each_member's_sign": {"agree": 2, "disagree": 0}, "on_each_pair's_order": {"agree": 0, "disagree": 0, "too_close_to_tell": 1}, "mean_difference": 0.055, "mean_absolute_difference_as_percent_of_the_mean_size": 5.2, "mean_absolute_difference_in_changes_between_members_as_percent_of_their_mean_size": null}}}]}